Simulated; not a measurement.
{"formula": "Ba3SrRhO6", "space_group": "R-3c", "property": "electronic permittivity and Born charges", "method": {"name": "HSE06 perturbation theory, with the ions held, on the structure from r²SCAN, in its magnetic order and averaged over that order's domains", "program": "dft", "known_error": "In our tests of HSE06 on 15 magnetic insulators, beside four in which it gave no value or didn't finish, the electronic permittivity was typically 6% from the measured one, and no crystal's mean error was much over 10%, except in two compounds of Eu, whose values were 20 and 51% too high, but no tested crystal had a moment on a 4d or 5d metal."}, "notes": ["The indices and the reflectance, at normal incidence, hold well below the gap and above the vibrations, and the polarisability is by Clausius and Mossotti's relation. A single permittivity is a mean over directions, and the single index and the reflectance follow from the mean electronic permittivity. The principal indices are listed lowest first, and the birefringence is their spread.", "Tensors have x along a and y in the plane of a and b, and a Born tensor is that of the atom at its site's listed position, with a row for each direction of the field.", "The structure's stability wasn't tested in HSE06.", "The remaining notes are on the crystal's structure and ground state.", "r²SCAN can choose the wrong magnetic order, or give one to a crystal that really has none."], "caution": "Some of these results are doubtful; see the notes after them.", "values": {"electronic_permittivity": 4.48, "refractive_index": 2.12, "principal_refractive_indices": [2.11, 2.11, 2.13], "birefringence": 0.021, "reflectance_below_the_gap": 0.128, "electronic_polarisability_Å3_per_formula_unit": 23.6, "electronic_permittivity_tensor": [[4.45, 0, 0], [0, 4.45, 0], [0, 0, 4.54]], "born_charges_e": [{"site": "Ba", "mean": 2.83, "tensor": [[2.73, 0, 0], [0, 3.27, 0.69], [0, 0.58, 2.48]]}, {"site": "Sr", "mean": 2.43, "tensor": [[1.62, 0, 0], [0, 1.62, 0], [0, 0, 4.06]]}, {"site": "Rh", "mean": 3.46, "tensor": [[3.47, 0.02, 0], [-0.02, 3.47, 0], [0, 0, 3.42]]}, {"site": "O", "mean": -2.4, "tensor": [[-2.03, 0.46, -0.37], [0.38, -2.67, 0.74], [-0.33, 0.68, -2.49]]}]}, "structure": {"cell": {"a": 10.25, "c": 12.113}, "sites": [["Ba", "18e", 0.3651, 0, 0.25], ["Sr", "6a", 0, 0, 0.25], ["Rh", "6b", 0, 0, 0], ["O", "36f", 0.02, 0.172, 0.4002]], "relaxed_in": "r²SCAN", "starting_structure": "a guess, made by putting other elements into another crystal's structure, and relaxing or resizing it with learned potentials"}, "ground_state": {"method": "r²SCAN", "program": "dft", "energy_above_hull_meV_per_atom": 0, "magnetic_order": "ferromagnetic", "kind_of_order_is_decided_in_this_method": false}, "notes_on_the_results": {"notes": ["Where the gap without exact exchange is narrow or closed, as it is here, HSE06's electronic permittivity can be far off.", "The remaining notes are on the crystal's structure and ground state.", "The magnetic order is undecided, since the lowest states are too close to rank with confidence.", "A distortion to a lower symmetry strains the crystal by up to 0.6% and shifts atoms by up to 0.04 Å, which is averaged out in the structure that is given.", "Without a U, the gap in r²SCAN of a compound with moments on an open d shell can be several times too narrow.", "The ground state leaves out spin–orbit coupling, which is strong on Rh, and can change or remove the moments, and with them the order and any gap."]}, "run_times": {"this_property": ["HSE06 single point (22 atoms, 24 k-points, spin-polarised): 63 s on 16 vCPUs (AMD EPYC).", "HSE06 DFPT permittivity and Born charges with their ground state (22 atoms, 24 k-points, further k-points of its own for the field's response, spin-polarised): 11 min on 32 vCPUs (AMD EPYC).", "Together these used 6.0 vCPU-hours."]}}